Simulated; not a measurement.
{"formula": "TiNbO4", "space_group": "Cmmm", "property": "Bader charges", "method": {"name": "r²SCAN+U (U = 1.4 eV on Ti), with Bader's analysis of the density", "program": "our DFT code", "known_error": "In our tests on over 100 crystals, our DFT code's and VASP's mean charges of an element differed by 0.01 e in the median, and by about 0.3 e at most, in perchlorates, where our DFT code's match a calculation with all the electrons."}, "notes": ["A Bader charge is not an oxidation state: in a salt it's usually smaller, and in an alloy it also counts how the atoms share the space.", "Our own script averages the atoms' charges, and gives any maximum of the density on a bond between two like atoms of a non-metal or metalloid to those atoms.", "Electrons between the atoms, as in an electride, count as an atom's unless the density has a maximum there.", "The remaining notes are on the crystal's structure and ground state.", "r²SCAN+U can choose the wrong magnetic order, or give one to a crystal that really has none.", "A U can give moments to a compound with one d electron that really has none, as it does the metal SrVO₃, and VO₂, whose ions really pair."], "caution": "The crystal's structure or ground state is in some doubt; see the notes after the results.", "structure": {"cell": {"a": 6.586, "b": 6.742, "c": 3.044}, "sites": [["Ti", "2a", 0, 0, 0], ["Nb", "2c", 0.5, 0, 0.5], ["O", "4h", 0.1956, 0, 0.5], ["O", "4i", 0, 0.3031, 0]], "relaxed_in": "r²SCAN+U (U = 1.4 eV on Ti)", "starting_structure": "a calculated one from the Materials Project"}, "values": {"mean_charges_e": {"Ti": 2.25, "Nb": 2.75, "O": -1.25}, "mean_basin_volumes_Å3": {"Ti": 7.5, "Nb": 9.4, "O": 12.7}}, "ground_state": {"method": "r²SCAN+U", "program": "our DFT code", "energy_above_hull_meV_per_atom": 22, "magnetic_order": "ferromagnetic"}, "notes_on_the_results": {"notes": ["The remaining notes are on the crystal's structure and ground state.", "The crystal lies 22 meV per atom above another structure of this formula, one from Alexandria in space group C2/m.", "The crystal comes out as a metal with its U, which suits insulators: a U favours moments, and an order of charges or orbitals that would open a gap can be missed."]}, "run_times": {"this_property": ["Our DFT code, r²SCAN+U single point with Bader charges (6 atoms, 1,296 k-points, spin-polarised): 47 s on 4 vCPUs (AMD EPYC)."]}}